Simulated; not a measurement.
{"reaction": "Y(vinyl)3 → Y(vinyl)2 + vinyl", "what": "Loss of vinyl from trivinylyttrium as a radical, in the gas", "ligands": {"vinyl": "vinyl"}, "about": "Each species is calculated as one uncharged molecule in vacuum, in its lowest form found, whatever its form in a real solid, liquid or vapour. Molecules are chosen to fill series, and some have never been made.", "series": ["Loss of vinyl from M(vinyl)3 as a radical, in the gas", "Loss of X from YX3 as a radical, in the gas", "Loss of vinyl from Y(vinyl)Z2 as a radical, in the gas"], "method": {"program": "The DFT code, in Gaussian basis sets, with all electrons and scalar relativity (X2C).", "structures": "Shapes, conformers and spins were searched with the learned potential OrbMol-v2. The lowest few of each spin were then relaxed in PBE0-D3(BJ), which also gave the harmonic vibrations. That used x2c-TZVPPall on C and H, and the energies' basis on other atoms.", "energies": "Single points on those structures, each with a search for lower electronic states, in x2c-TZVPPall (quadruple zeta from K on) with added diffuse functions, and with no counterpoise correction. Open shells are unrestricted, and so is a singlet where that lowers it. Each species has the spin that is lowest in ωB97M-V, which is the main method. ωB97M(2) is a double hybrid. Its second-order term can fail badly for a partly filled d shell, above all in the first row.", "CCSD(T)": "On restricted Hartree–Fock orbitals, in x2c-TZVPPall, plus MP2's change on going to x2c-QZVPPall with added diffuse functions. Hf to Hg instead have cc-pwCVTZ-PP and cc-pwCVQZ-PP, with core potentials. The valence is correlated, with any shells just under it, and the rest is frozen. It isn't extrapolated to a complete basis.", "thermal_terms": "An ideal gas at 1 bar, of rigid rotors with PBE0-D3(BJ)'s unscaled harmonic vibrations. The entropy of modes under about 100 cm⁻¹ is damped by Grimme's formula. Only one conformer counts, so entropies and free energies of floppy molecules are rough. All the methods share these terms, and the spin–orbit shift.", "charges_and_bond_orders": "Intrinsic charges and spin populations come from the DFT code's own form of intrinsic atomic orbitals, and bond orders are Wiberg–Mayer indices in similar orbitals.", "spin_orbit_coupling": "Its shift is that of self-consistent two-component PBE0, in a triple-zeta basis with spin–orbit core potentials on heavy atoms. A light degenerate radical has its first-order lowering instead, and a free F, Cl or Br atom has its hydride's shift plus that lowering (an atom's from the DFT code's built-in PBE atom)."}, "check_against_measurements": "This reaction counts as unchecked, as the check had too few cases like it. On 30 measured transition metals' bond enthalpies (nearly all to F, Cl or methyl, and none of them to Zr or Hf), ωB97M-V is off by a mean of 18 kJ/mol (4.8%), and passes the marks that were set beforehand.", "check_of_the_search": "Of 139 random reactions that were searched again, with 2.5 times the effort and other random starts, 0 of 263 species and 2 of 32 saddles came out over 4 kJ/mol lower. The largest fall in a barrier was 41 kJ/mol (13%). The reaction enthalpies moved by a mean of 0.1 kJ/mol (0.04%). That leaves out 1 whose repeat hadn't ended.", "products_less_reactants": {"enthalpy_at_298_K_kJ_per_mol": {"ωB97M-V": 352.4, "PBE0-D3(BJ)": 328.7, "r²SCAN-D4": 321.3, "ωB97M(2)": 341.4, "CCSD(T)": 345.4}, "agreement": "The 5 values agree on its sign. They span 31 kJ/mol, or 9% of ωB97M-V's.", "its_parts_kJ_per_mol": {"ωB97M-V electronic energy": 360.4, "spin–orbit shift": 0.0, "PBE0-D3(BJ) zero-point energy": -9.9, "heating to 298 K": 1.8}, "PBE0-D3(BJ)_entropy_at_298_K_J_per_mol_K": 176, "ωB97M-V_Gibbs_energy_at_1_bar_kJ_per_mol": {"298 K": 300, "500 K": 263, "700 K": 227}, "D3(BJ)_dispersion's_part_of_PBE0's_value_kJ_per_mol": 9.2}, "the_broken_bond_in_PBE0-D3(BJ)": {"ligand": "vinyl", "distances_Å": {"Y–C": 2.306}, "bond_order": 0.71, "relaxed_force_constant_N_per_m": 175, "ligand's_intrinsic_charge_e": -0.4, "ligand's_Bader_charge_e": -0.68, "electronic_energy_to_part_the_unrelaxed_fragments_kJ_per_mol": 373, "their_relaxation_afterwards_kJ_per_mol": {"the rest": -7, "the ligand": -29}}, "ceilings_on_the_rate": {"method": "A rough ceiling, as no path was searched: the equilibrium constant, times the rate at which the two products would rejoin if every collision of hard spheres 5 Å across did so, and at most kT/h. A barrier to rejoining, a change of spin or the need to line up makes the real rate lower, perhaps by powers of ten. It's the forward rate alone, in the high-pressure limit, so a small molecule at a reactor's pressure can be far slower, and a surface far faster. The rates aren't checked against measurements, and an error of 10 kJ/mol changes one 8-fold at 300 °C. The methods share their entropies, whose error can be tenfold too, and isn't in the spread.", "200 °C": {"log10_of_the_rate_per_s": {"ωB97M-V": -19.7, "PBE0-D3(BJ)": -17.1, "r²SCAN-D4": -16.2, "ωB97M(2)": -18.5, "CCSD(T)": -18.9}, "spread_across_methods_in_powers_of_ten": 3.4, "in_ωB97M-V": {"set_by": "the products' parting", "ΔH_kJ_per_mol": 351, "log10_of_the_prefactor_of_exp(−ΔH/RT)_per_s": 19.1}}, "300 °C": {"log10_of_the_rate_per_s": {"ωB97M-V": -12.9, "PBE0-D3(BJ)": -10.7, "r²SCAN-D4": -10.1, "ωB97M(2)": -11.9, "CCSD(T)": -12.3}, "spread_across_methods_in_powers_of_ten": 2.8, "in_ωB97M-V": {"set_by": "the products' parting", "ΔH_kJ_per_mol": 350, "log10_of_the_prefactor_of_exp(−ΔH/RT)_per_s": 19.0}}, "400 °C": {"log10_of_the_rate_per_s": {"ωB97M-V": -8.1, "PBE0-D3(BJ)": -6.3, "r²SCAN-D4": -5.7, "ωB97M(2)": -7.3, "CCSD(T)": -7.6}, "spread_across_methods_in_powers_of_ten": 2.4, "in_ωB97M-V": {"set_by": "the products' parting", "ΔH_kJ_per_mol": 348, "log10_of_the_prefactor_of_exp(−ΔH/RT)_per_s": 18.9}}}, "species": [{"species": "Y(vinyl)3", "name": "trivinylyttrium", "formula": "C6H9Y", "spin": "singlet", "starts_relaxed": {"by the learned potential": 48, "by DFT, until clearly higher": 2}, "in_PBE0-D3(BJ)": {"bonds_to_the_centre": [{"ligand": "vinyl", "count": 3, "distances_Å": {"Y–C": 2.304}, "bond_order": 0.71, "relaxed_force_constant_N_per_m": 173, "ligand's_intrinsic_charge_e": -0.39}], "angles_degrees": {"C–Y–C": [117, 119, 123]}, "centre's_charge_e": {"intrinsic": 1.18, "Bader": 2.01}, "dipole_moment_D": 0.13, "highest_filled_level_eV": -6.74, "orbital_gap_eV": 5.49, "zero_point_energy_kJ_per_mol": 316.2, "entropy_at_298_K_J_per_mol_K": 429, "strongest_harmonic_infrared_bands_[cm⁻¹,km/mol]": [[507, 110], [517, 78], [903, 63], [927, 78], [2838, 157]], "atoms_Å": "Y 0.000 0.000 0.000; C -1.437 -0.478 -2.150; C -0.203 0.010 -2.295; H -1.946 -0.539 -1.159; H -2.110 -0.839 -2.926; H 0.182 0.056 -3.312; C 0.103 -2.041 1.658; C 1.243 -1.563 1.152; H -0.037 -2.941 2.255; H -0.872 -1.514 1.540; H 2.142 -2.139 1.362; C -0.615 2.489 0.632; C -1.310 1.485 1.170; H 0.081 2.340 -0.226; H -0.650 3.544 0.900; H -1.998 1.743 1.972"}}, {"species": "Y(vinyl)2", "name": "divinylyttrium", "formula": "C4H6Y", "spin": "doublet", "⟨S²⟩_in_ωB97M-V": 0.751, "starts_relaxed": {"by the learned potential": 32, "by DFT, until clearly higher": 3}, "in_PBE0-D3(BJ)": {"bonds_to_the_centre": [{"ligand": "vinyl", "count": 2, "distances_Å": {"Y–C": 2.277}, "bond_order": 0.78, "relaxed_force_constant_N_per_m": 184, "ligand's_intrinsic_charge_e": -0.38}], "angles_degrees": {"C–Y–C": [120]}, "centre's_charge_e": {"intrinsic": 0.74, "Bader": 1.37}, "centre's_intrinsic_spin_population": 0.97, "dipole_moment_D": 0.42, "highest_filled_level_eV": -3.95, "orbital_gap_eV": 2.33, "zero_point_energy_kJ_per_mol": 210.1, "entropy_at_298_K_J_per_mol_K": 371, "strongest_harmonic_infrared_bands_[cm⁻¹,km/mol]": [[361, 43], [520, 59], [934, 47], [2843, 73], [2872, 42]], "atoms_Å": "Y 0.000 0.000 0.000; C -1.368 2.295 0.011; C -1.551 1.378 -0.938; H -0.686 2.125 0.875; H -1.819 3.284 0.081; H -2.230 1.619 -1.752; C 0.079 -1.911 -1.789; C 1.216 -1.404 -1.301; H -0.916 -1.474 -1.555; H -0.034 -2.755 -2.468; H 2.146 -1.872 -1.614"}}, {"species": "vinyl", "name": "vinyl radical", "formula": "C2H3", "smiles": "[CH]=C", "spin": "doublet", "⟨S²⟩_in_ωB97M-V": 0.762}], "run_times": ["search over shapes, conformers and spins, with the learned potential OrbMol-v2, 3 runs (5 to 16 atoms): 14 to 177 s each on 4 vCPUs (AMD EPYC).", "PBE0-D3(BJ) relaxations and vibrations, in the DFT code (16 atoms): 226 s on 8 vCPUs (AMD EPYC).", "single points in four functionals, with PBE0's charges and bond orders, in the DFT code (16 atoms): 135 s on 8 vCPUs (AMD EPYC).", "PBE0-D3(BJ) relaxations and vibrations, in the DFT code, 2 runs (5 to 11 atoms): 19 to 607 s each on 4 vCPUs (AMD EPYC).", "single points in four functionals, with PBE0's charges and bond orders, in the DFT code, 2 runs (5 to 11 atoms): 16 to 292 s each on 4 vCPUs (AMD EPYC).", "PBE0 single points without and with spin–orbit coupling, in the DFT code, 3 runs (5 to 16 atoms): 5 to 82 s each on 4 vCPUs (AMD EPYC).", "CCSD(T) in a triple-zeta basis, and MP2 in a quadruple-zeta one, in the DFT code, 2 runs (11 to 16 atoms): 225 to 249 s each on 16 vCPUs (AMD EPYC).", "CCSD(T) in a triple-zeta basis, and MP2 in a quadruple-zeta one, in the DFT code (5 atoms): 8 s on 4 vCPUs (AMD EPYC).", "PBE0-D3(BJ) single points of the two unrelaxed fragments, in the DFT code (11 atoms): 19 s on 4 vCPUs (AMD EPYC)."]}